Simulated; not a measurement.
{"formula": "K2GeAs2", "space_group": "Ibam", "property": "Seebeck coefficient against doping and temperature", "of": {"carriers": "holes"}, "method": {"name": "Boltzmann equation at a constant relaxation time, on r²SCAN's bands with spin–orbit coupling and without rVV10", "program": "The DFT code and BoltzTraP2 26.3.1", "known_error": "In our only tests with gaps over 1 eV in r²SCAN, on three oxides and TiCoSb, whose gaps reach 2.2 eV, it fell short of all 14 measured coefficients, typically by a third."}, "notes": ["BoltzTraP2 interpolated the bands from 333 k-points that symmetry leaves distinct, and misses further points near the edges by about 1 meV.", "Each mass is that of one parabolic band with as many holes and the same conductivity or Seebeck coefficient. Those are of the holes alone, and count the undoped crystal's own among them.", "While one sign of carrier conducts, the coefficient depends on how the relaxation time changes with energy, and not on its length. The second set of values has scattering in proportion to the density of states, which in doped crystals missed measurements by more, nearly always falling short, and sometimes had the wrong sign.", "The highest power factor is sought among the dopings of 10¹⁷ to 10²¹ per cm³ that give the coefficient the carriers' own sign, and leave the Fermi level within 0.5 eV of the gap.", "Doping only moves the Fermi level in the static crystal's bands, which is crude at 10²¹ per cm³. Phonon drag and polarons are left out, and whether the crystal can be so doped or so heated isn't calculated."], "caution": "Some of these results are doubtful; see the notes after them.", "structure": {"cell": {"a": 6.957, "b": 13.291, "c": 6.528}, "sites": [["K", "8j", 0.1662, 0.3575, 0], ["Ge", "4a", 0, 0, 0.25], ["As", "8j", 0.1736, 0.1039, 0]], "relaxed_in": "r²SCAN+rVV10", "starting_structure": "a measured one from the Crystallography Open Database"}, "values": {"net_doping_per_cm3": [1e+18, 1e+19, 1e+20, 1e+21], "seebeck_coefficient_microvolt_per_K": {"300 K": [569, 372, 190, 66], "600 K": [673, 475, 281, 108], "900 K": [536, 524, 330, 144]}, "seebeck_coefficient_with_scattering_by_density_of_states_microvolt_per_K": {"300 K": [497, 301, 121, 50], "600 K": [602, 404, 214, 68], "900 K": [520, 462, 269, 95]}, "seebeck_coefficient_by_axis_microvolt_per_K": {"a": {"300 K": [550, 353, 165, 40], "600 K": [670, 473, 284, 178], "900 K": [236, 574, 392, 236]}, "b": {"300 K": [542, 345, 156, -1], "600 K": [617, 419, 223, 46], "900 K": [327, 473, 282, 118]}, "c": {"300 K": [578, 381, 200, 73], "600 K": [682, 484, 290, 109], "900 K": [600, 526, 330, 138]}}, "conductivity_over_relaxation_time_1e18_per_ohm_m_s": {"300 K": [0.022, 0.22, 2.1, 15], "600 K": [0.017, 0.17, 1.7, 14], "900 K": [0.017, 0.14, 1.4, 12]}, "conductivity_over_relaxation_time_by_axis_1e18_per_ohm_m_s": {"a": {"300 K": [0.0044, 0.044, 0.4, 1.6], "600 K": [0.0029, 0.029, 0.28, 2.1], "900 K": [0.0044, 0.027, 0.27, 2.6]}, "b": {"300 K": [0.013, 0.12, 1.1, 3.7], "600 K": [0.0071, 0.07, 0.64, 3.0], "900 K": [0.0062, 0.044, 0.41, 2.5]}, "c": {"300 K": [0.049, 0.49, 4.7, 41], "600 K": [0.042, 0.42, 4.1, 35], "900 K": [0.042, 0.35, 3.4, 30]}}, "undoped_seebeck_coefficient_microvolt_per_K": {"600 K": -70, "900 K": -94}, "undoped_seebeck_coefficient_with_scattering_by_density_of_states_microvolt_per_K": {"600 K": 68, "900 K": 0}, "undoped_seebeck_coefficient_by_axis_microvolt_per_K": {"a": {"600 K": -812, "900 K": -510}, "b": {"600 K": -421, "900 K": -398}, "c": {"600 K": 259, "900 K": 93}}, "undoped_conductivity_over_relaxation_time_1e18_per_ohm_m_s": {"600 K": 0.00016, "900 K": 0.011}, "undoped_conductivity_over_relaxation_time_by_axis_1e18_per_ohm_m_s": {"a": {"600 K": 8.7e-05, "900 K": 0.0055}, "b": {"600 K": 9.4e-05, "900 K": 0.0058}, "c": {"600 K": 0.0003, "900 K": 0.021}}, "undoped_carriers_of_each_sign_per_cm3": {"600 K": 4400000000000000.0, "900 K": 3.5e+17}, "fermi_level_below_the_valence_band_top_eV": {"300 K": [-0.11, -0.04, 0.03, 0.15], "600 K": [-0.28, -0.16, -0.03, 0.13], "900 K": [-0.47, -0.3, -0.11, 0.1]}, "conductivity_mass_in_electron_masses": {"300 K": [1.3, 1.3, 1.4, 1.8], "600 K": [1.6, 1.6, 1.7, 2.1], "900 K": [2.0, 2.0, 2.0, 2.4]}, "seebeck_mass_in_electron_masses": {"300 K": [1.8, 1.8, 1.9, 2.2], "600 K": [2.0, 2.0, 2.0, 2.0], "900 K": [2.0, 2.0, 2.0, 1.9]}, "highest_power_factor_over_relaxation_time_1e10_W_per_m_K2_s": {"300 K": 8.7, "600 K": 19, "900 K": 25}, "doping_at_that_power_factor_per_cm3": {"300 K": 4e+20, "600 K": 5e+20, "900 K": 7e+20}, "seebeck_coefficient_at_that_power_factor_microvolt_per_K": {"300 K": 112, "600 K": 163, "900 K": 176}, "gap_of_these_bands_eV": 1.13}, "ground_state": {"method": "r²SCAN+rVV10", "program": "dft", "energy_above_hull_meV_per_atom": 0, "magnetic_order": "none"}, "notes_on_the_results": {"notes": ["The undoped crystal's own electrons and holes change the coefficient by 10 μV/K or more up to 10¹⁸ per cm³ at 900 K, and the second set's often at heavier doping and lower temperature too. Those values hang on the gap, and on giving electrons and holes the same relaxation time. r²SCAN usually makes a gap too narrow. HSE06 gives these bands a gap of 1.58 eV.", "The bands have a gap of 1.13 eV, against a gap of 1.13 eV without spin–orbit coupling.", "Within 0.3 eV of their top, the valence bands have maxima at the zone-boundary point k = (0, 1, 0) (one valley), at a point near k = (0, 0, 0.33) (2 valleys, 0.25 eV lower) and at Γ (one valley, 0.29 eV lower). Here k is in the reciprocal axes of the conventional cell. Valleys with a barrier of under 15 meV between them count as one.", "The undoped values hang on the gap, and the coefficient above all on the assumption that electrons and holes have the same relaxation time. At 600 K the two sets disagree even in its sign, so the bands alone don't settle it. At 600 K they hold only for a perfect crystal, since a real one's defects can outnumber so few carriers. At 600 K the coefficient can be tens of μV/K off, since the sums count no state over 18 kT from the Fermi level. At 300 K the gap is too wide for the sums to give them.", "The values without an axis are for grains of all orientations side by side. It can conduct under 5% as well along a as it does at best, so the coefficient there is of little use, and a few carriers of the other sign can set it.", "The remaining notes are on the crystal's structure and ground state.", "At its size, the gap in r²SCAN+rVV10 is typically 20 to 40% too narrow, by our tests, and can be under half the real one."]}, "run_times": {"this_property": ["r²SCAN single point, 2 runs (10 atoms): 6 s (32 k-points) and 16 s (128 k-points) on 4 vCPUs (AMD EPYC).", "r²SCAN single point with band energies, 3 runs (10 atoms, 32 k-points): from 12 s (bands at 17 k-points) to 22 s (bands at 61 k-points) on 4 vCPUs (AMD EPYC), summing to 46 s.", "r²SCAN+SOC single point with band energies, 3 runs (10 atoms, 32 k-points): from 15 s (bands at 30 k-points) to 42 s (bands at 182 k-points) on 16 vCPUs (AMD EPYC), summing to 95 s.", "BoltzTraP2, band interpolation and Boltzmann transport (10 atoms, 6 bands, 333 irreducible k-points): 5 s on 4 vCPUs (AMD EPYC).", "BoltzTraP2, band interpolation and search for valleys (10 atoms, 6 bands, 333 irreducible k-points): 4 s on 4 vCPUs (AMD EPYC).", "Together these used 30 vCPU-minutes."]}}